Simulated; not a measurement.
{"formula": "Y8C4Bi", "space_group": "C2/m", "property": "orbital make-up of the electronic states", "method": {"name": "r²SCAN, with Löwdin's projections of the states", "program": "our DFT code", "known_error": "In our tests on 61 crystals, our DFT code and VASP agreed within 0.05 eV on a centre and 1 point on a share nine times in ten, but another choice of orbitals often changes a share by 10 to 60% of itself, and typically moves a centre by 0.1 eV, or by 0.3 for an early metal's d and 0.7 for a metal's p."}, "notes": ["Our DFT code projects the states on free atoms' orbitals, made orthogonal by Löwdin's method, and our own script averages over energy, so counts and shares are approximate.", "A shell's centre is the mean energy of the middle 80% of its filled states, over all its element's atoms, and its marks are the means around their 10% and 90% points. Its count includes its share of the bonds, so a formally empty shell has one too.", "Energies are from the Fermi level, and states are counted down to −17 eV. A shell may have gaps between its marks, so its centre is a mean and needn't be a level. Weight in a distant band can pull a mark far out, and the centre too.", "Densities of states are of both spins, and are converged to about 5%, except beside narrow peaks and in dips. Those at the Fermi level are averaged over about 0.1 eV, so beside a steep edge they take in its tail.", "The rest of the states lies in shells that aren't named, such as most elements' outer s, or in no orbital, as between the atoms. Most metals' empty p shells aren't projected on, so their neighbours' counts and shares take in part of that weight.", "The d shell of Y is wide enough to take in part of the neighbours' states, so its weight in the filled states and at the Fermi level can be too high.", "These states are calculated without spin–orbit coupling, which would split Bi 6p.", "The remaining notes are on the crystal's structure and ground state.", "r²SCAN can give a metal moments that are too large, or that the real one lacks, and can choose the wrong order."], "values": {"filled_shells": {"Y 4d": {"electrons_per_atom": 1.9, "centre_eV": null, "lower_mark_eV": null, "upper_mark_eV": -0.3}, "C 2p": {"electrons_per_atom": 3.4, "centre_eV": -1.95, "lower_mark_eV": -3.1, "upper_mark_eV": -1.2}, "Bi 6s": {"electrons_per_atom": 1.8, "centre_eV": -11.1, "lower_mark_eV": -11.6, "upper_mark_eV": -9.1}, "Bi 6p": {"electrons_per_atom": 3.8, "centre_eV": -2.7, "lower_mark_eV": -3.9, "upper_mark_eV": -1.3}}, "states_at_the_fermi_level_per_eV_per_atom": 0.42, "mean_states_per_eV_per_atom_in_ranges_from_the_fermi_level": {"−1.5 to 0 eV": 0.55, "−0.3 to 0 eV": 0.54, "0 to 0.3 eV": 0.43, "0 to 1.5 eV": 0.6}, "shares_at_the_fermi_level_percent": {"Y 4d": 78, "C 2p": 6, "Bi 6p": 4, "the rest": 12}, "states_at_the_fermi_level_per_eV_per_atom_of_its_element": {"Y 4d": 0.53, "C 2p": 0.088, "Bi 6s": 0.025, "Bi 6p": 0.19}}, "structure": {"cell": {"a": 17.699, "b": 3.701, "c": 12.469, "beta": 134.35}, "sites": [["Y", "4i", 0.0442, 0, 0.708], ["Y", "4i", 0.3084, 0, 0.9563], ["Y", "4i", 0.3475, 0, 0.6594], ["Y", "4i", 0.3482, 0, 0.392], ["C", "4i", 0.1542, 0, 0.4742], ["C", "4i", 0.3228, 0, 0.1667], ["Bi", "2a", 0, 0, 0]], "relaxed_in": "r²SCAN", "starting_structure": "a calculated one from the Alexandria database"}, "ground_state": {"method": "r²SCAN", "program": "our DFT code", "energy_above_hull_meV_per_atom": 67, "magnetic_order": "ferromagnetic"}, "notes_on_the_results": {"notes": ["Part of Y 4d lies far down, among the s bands, which pull its lower mark down to −7.1 eV, and can pull its centre too, which comes out at −2.02 eV, so neither is given as a value.", "Within 1.5 eV of the Fermi level the density of states, per eV and atom and averaged over about 0.1 eV, is highest (1.26) at the lower end of that range. Within 1.5 eV of the Fermi level it is lowest (0.16) at −0.95 eV."]}, "run_times": {"this_property": ["Our DFT code, r²SCAN single point with density of states (13 atoms, 10×10×10 k-mesh, 19×19×19 k-mesh for the density of states, spin-polarised): 9.4 min on 16 vCPUs (AMD EPYC)."]}}